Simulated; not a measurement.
{"formula": "MgMnB4", "space_group": "Cmmm", "property": "optical response and colour of a metal", "method": {"name": "r²SCAN", "program": "dft", "known_error": "In our tests on 21 metals, its reflectance near 633 nm missed the measured one by 4 percentage points in the median, but by 19 to 28 in copper, TiN and AuAl₂, and in an earlier test by 38 in VN."}, "notes": ["The spectrum is that of independent particles, without local fields or spin–orbit coupling. The free electrons' damping isn't calculated, but taken as 0.1 eV. The transitions between bands are smeared by 0.1 eV, and their lifetimes, which would smooth peaks and dips, are left out.", "A reflectance is a flat surface's at normal incidence, and the colour is that of its mirror reflection in daylight. They and ε are means over polarisations. The film is free-standing and has that mean ε, and the sunlight is AM1.5G. The sphere is far smaller than the wavelength, and a value for a range is a mean over photon energy.", "These are the figures of the magnetic order that is given, and can change much with that order. The plasma energy and colour can be far off if the moments are false.", "The remaining notes are on the crystal's structure and ground state.", "r²SCAN can give a metal moments that are too large, or that the real one lacks, and can choose the wrong order."], "caution": "Some of these results are doubtful; see the notes after them.", "values": {"unscreened_plasma_energy_of_free_electrons_eV": null, "polarisation_of_plasmon_and_onset": "none, as they are those of the mean ε", "lowest_plasmon_eV": null, "interband_onset_eV": null, "reflectance_percent": {"450 nm": 45, "550 nm": 50, "633 nm": 47, "650 nm": 47}, "permittivity_at_633_nm": {"ε1": 13, "ε2": 18}, "interband_ε2": {"0.5 eV": 11, "0.75 eV": 13, "1 eV": 16, "1.25 eV": 12, "1.5 eV": 14, "2 eV": 18, "3 eV": 12, "5 eV": 9.3}, "colour_CIELAB": {"L*": 75, "a*": -4, "b*": 4, "C*": 6}, "sunlight_absorbed_by_an_opaque_piece_percent": 53, "daylight_through_a_10_nm_film_percent": 22, "width_of_hyperbolic_range_eV": 0.0, "absorption_of_a_small_sphere_in_water_um2_per_um3": {"400 to 700 nm": 12, "700 to 1350 nm": 2.8}, "mean_interband_ε2_from_800_to_2500_nm": 14}, "structure": {"cell": {"a": 7.128, "b": 9.15, "c": 3.201}, "sites": [["Mg", "4i", 0, 0.1962, 0], ["Mn", "4g", 0.3265, 0, 0], ["B", "4h", 0.1234, 0, 0.5], ["B", "4j", 0, 0.406, 0.5], ["B", "8q", 0.2245, 0.3412, 0.5]], "relaxed_in": "r²SCAN", "starting_structure": "a calculated one, made by putting other elements into a structure from the Materials Project or the Crystallography Open Database and relaxing it with the learned potential PET-OMat"}, "ground_state": {"method": "r²SCAN", "program": "dft", "energy_above_hull_meV_per_atom": 7, "magnetic_order": "antiferromagnetic"}, "notes_on_the_results": {"notes": ["In this method it is a semimetal, whose few free carriers depend on how the Fermi level is smeared. Their plasma energy comes out about 0.7 eV (0.6 along a, 0.8 along b and 0.8 along c), which is too rough to count as a value, and the plasmon gets none either.", "Up to 8 eV, the mean ε₂ of the transitions between bands has local peaks of 18 at 0.9 eV and 21 at 2.3 eV. It is already over 1 at 0.3 eV, the lowest energy that is looked at, so no onset is given.", "At 633 nm, depending on the polarisation, it reflects 50% along a, 42% along b and 50% along c, a contrast of 7 points by the unrounded values.", "The absorption of a small sphere of it in water has no strong, clear peak between 0.5 and 5 eV, but rises to 48 μm² per μm³ by 5 eV. The sphere's plasmon needs ε₁ near −3.5 and a small ε₂.", "From 4.20 eV to 8 eV, the highest that is looked at, ε₁ is negative for one polarisation and positive for another. But to count as hyperbolic it has to be larger in size than ε₂ in both, and no such range is 0.05 eV wide. Within that stretch it comes nearest at 6.44 eV, where ε is 1.4 + 5.3i along a, 2.6 + 5.3i along b and −2.5 + 5.5i along c.", "The remaining notes are on the crystal's structure and ground state.", "The crystal lies 7 meV per atom above another structure of this formula, one from OQMD in space group Pbam."]}, "run_times": {"this_property": ["r²SCAN single point with independent-particle optics (12 atoms, 882 k-points, 48 empty bands, spin-polarised): 8.9 min on 16 vCPUs (AMD EPYC)."]}}